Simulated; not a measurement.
{"formula": "AmTi2O6", "space_group": "C2/m", "property": "Bader charges", "method": {"name": "r²SCAN, with Bader's analysis of the density", "program": "our DFT code", "known_error": "In our tests on over 100 crystals, our DFT code's and VASP's mean charges of an element differed by 0.01 e in the median, and by about 0.3 e at most, in perchlorates, where our DFT code's match a calculation with all the electrons."}, "notes": ["Sites are numbered by element in the order of the structure's list, and are given only where an element's atoms differ by 0.05 e or more.", "A Bader charge is not an oxidation state: in a salt it's usually smaller, and in an alloy it also counts how the atoms share the space.", "Our own script averages the atoms' charges, and gives any maximum of the density on a bond between two like atoms of a non-metal or metalloid to those atoms.", "The values leave out spin–orbit coupling.", "The remaining notes are on the crystal's structure and ground state.", "Nearly all the compounds of Am from which the hull is built are copies of like elements' compounds, so a missing competing phase is likelier than usual.", "A partly filled 5f shell has several states in r²SCAN, and a calculation can end in one that is up to 0.1 eV per atom above the lowest, with another gap and another ranking of the magnetic orders. In our tests against measurement, r²SCAN bound trivalent americium too weakly, by about 0.8 eV for each Am atom, and tetravalent by 0.4. So it can make americium divalent where it really isn't.", "r²SCAN puts the filled 5f levels of americium too high and the empty ones too low, so the real gap may be much wider than r²SCAN's, as it was by 1.5 to 2 eV in our tests of three dioxides.", "r²SCAN can choose the wrong magnetic order, or give one to a crystal that really has none."], "caution": "The crystal's structure or ground state is in some doubt; see the notes after the results.", "structure": {"cell": {"a": 9.801, "b": 3.774, "c": 6.794, "beta": 118.65}, "sites": [["Am", "2a", 0, 0, 0], ["Ti", "4i", 0.18, 0, 0.615], ["O", "4i", 0.0229, 0, 0.6948], ["O", "4i", 0.2794, 0, 0.4028], ["O", "4i", 0.3504, 0, 0.8999]], "relaxed_in": "r²SCAN", "starting_structure": "a guess, made by putting other elements into another crystal's structure, with its cell estimated from like compounds, by learned potentials and a fit to DFT's volumes"}, "values": {"mean_charges_e": {"Am": 2.45, "Ti": 2.35, "O": -1.19}, "charges_of_unlike_sites_e": {"O1": -1.18, "O2": -1.24, "O3": -1.16}, "mean_basin_volumes_Å3": {"Am": 15.5, "Ti": 7.0, "O": 13.5}}, "ground_state": {"method": "r²SCAN", "program": "our DFT code", "energy_above_hull_meV_per_atom": 1, "magnetic_order": "antiferromagnetic"}, "notes_on_the_results": {"notes": ["The remaining notes are on the crystal's structure and ground state.", "The ground state's moments on americium are the spins alone, without the orbital moments that spin–orbit coupling brings. The real moments on americium, and their order, may be quite different, or they may vanish."]}, "run_times": {"this_property": ["Our DFT code, r²SCAN single point with Bader charges (18 atoms, 200 k-points, spin-polarised): 35 s on 16 vCPUs (Intel Xeon)."]}}